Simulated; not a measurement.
{"step": "CCCCC* → CCCC* + C*", "face": "RhAl(110)", "about": "Part of a survey of atoms and small clusters of C, B, Si and P, some with N or O, which a precursor or co-reactant might leave in the thermal atomic layer deposition of RhAl on itself. The slab was cut from the crystal at rev-vdW-DF2's lattice (a = 2.990 Å), and is 6.4 Å thick, with its lowest 50% of atoms held and Al and Rh outermost. In rev-vdW-DF2 it had the lowest surface energy of 8 endings of 5 low-index faces that aren't polar, each in its smallest cell, at chemical potentials midway between those of the film's equilibria with its two neighbouring solids. In rev-vdW-DF2's tests of this slab with Cl, CO and an adatom, a finer k-mesh than the energies' moved an energy of adsorption by up to 0.04 eV (2.3%), a wider cell (where the site was the same) by 0.009 eV (0.5%), and more held layers by 0.06 eV (3.7%), where the percentages are of those energies' mean size.", "method": "Plane-wave PAW DFT in our DFT code. rev-vdW-DF2 made the structures and vibrations, from starts that learned potentials proposed, and r²SCAN+rVV10, optB88-vdW and RPBE are single points on those structures. optB88-vdW is close kin to rev-vdW-DF2, so their agreement shows little, and RPBE has no dispersion, so it binds large fragments too weakly. A star marks what is adsorbed. Each fragment is alone in its cell on a clean face, where a film that grows is crowded and rough. Energies are electronic, with no zero-point energy unless they say so. The slab is Al32Rh32, with its lowest 32 atoms held, in a cell of 1.01 nm² by 22.5 Å, with a dipole correction. Its k-mesh is 2×2 shifted for structures and 3×3 for energies, which are extrapolated from a Gaussian smearing of 0.2 eV. Each energy had a search for lower electronic states. rev-vdW-DF2's also tested for a magnet, and the other methods have spin only where it found one. Wavenumbers are with the slab held still, so by the reduced mass the stretch of a bond to one of its atoms is too low, by up to about half where that atom is much the lighter. Reactants and products are each at their lowest found, and apart, from runs that aren't among those timed here. Atoms count as bonded within 1.22 times the sum of their covalent radii plus 0.1 Å, and hollows of different stacking aren't told apart.", "search": "The learned potential PET-MAD began 18 scans and 40 guesses with the bonds half made, and refined the lowest, which it also tried at 24 other places. Another learned potential climbed from 32 copies of the lowest tops. DFT tried 4 of the lowest paths, and a lower one may exist. Moves between sites and conformers are taken to be faster than the step. One calculator jumped between all these structures, which is the likely cause of any warning on its trajectory's energy.", "known_errors": ["Against 15 barriers of small molecules on Ru, Rh, Ir and NiAl, derived from measurements (three are those of functionals that match molecular beams, one of them RPBE), the mean absolute error was 0.41 eV (46% of the mean size) in rev-vdW-DF2, 0.50 (55%) in r²SCAN+rVV10, 0.35 (39%) in optB88-vdW and 0.16 (18%) in RPBE. On average rev-vdW-DF2 put the 7 from the gas 0.56 eV (77%) too low, the 5 splittings on the surface 0.29 eV (31%) too low and the 3 recombinations 0.28 eV (22%) too high. In rev-vdW-DF2, 29 differences between them of over 0.2 eV (0.87 on average) were 58% off, and 86% had the right sign. So rev-vdW-DF2 missed our pass mark (0.2 eV and 25%, with differences under 50% off and 85% right in sign). RPBE met it. Trends between faces are barely tested. No measured case had a halogen, a precursor or a large ligand, or was on Mo or a silicide.", "No measured case had B, Si, P, a bare cluster or a C–C scission, and the error in an energy of formation grows with each atom.", "A random 162 steps were searched again on PET-MAD alone, about three times as hard and from another seed. In rev-vdW-DF2 its top was over 0.1 eV lower (about 14% of a typical barrier) in 24, and that much higher in 11. Only 10 of the lower ones were converged saddles that lead to the products, and those were at most 0.5 eV lower.", "As a test of the program alone, VASP made r²SCAN+rVV10 single points on the same structures for 1099 steps of smaller fragments without spin. Its barriers differed from our DFT code's by a mean 0.004 eV (0.6% of their mean size), and by at most 0.03."], "outcome": "The top is a saddle that was converged on DFT's forces, with a negative curvature along its mode. DFT relaxations from its two sides gave the structures before and after it. Those could stop at 0.05 eV/Å, so either may be a shelf and no true minimum.", "top_above_the_reactants_eV": {"rev-vdW-DF2": 2.14, "r²SCAN+rVV10": 2.09, "optB88-vdW": 2.23, "RPBE": 2.37, "range": "0.28 eV, 13% of their mean size (0.14 eV without RPBE)"}, "reaction_energy_eV": {"rev-vdW-DF2": 0.92, "r²SCAN+rVV10": 0.8, "optB88-vdW": 0.98, "RPBE": 1.18, "range": "0.38 eV, 39% of their mean size (0.18 eV without RPBE)", "signs": "agree"}, "rates": {"about": "By transition-state theory, at kT/h over the highest in free energy of the top and the two sides, with no tunnelling, diffusion or count of equivalent paths. Where two fragments meet, a constant is per site, and is to be multiplied by both coverages. The adsorbate's atoms vibrate harmonically on a rigid slab, with imaginary modes and those under 50 cm⁻¹ raised to that, which understates the entropy of what is loosely bound.", "°C": [200, 300, 400], "forward": {"rev-vdW-DF2_zero_point_change_to_the_top_eV": -0.05, "rev-vdW-DF2_prefactor_over_the_top_at_300_°C_per_s": "1.6e+12", "log10_rate_constant_per_s": {"rev-vdW-DF2": [-10.1, -6.2, -3.4], "r²SCAN+rVV10": [-9.5, -5.7, -3.0], "optB88-vdW": [-11.0, -7.0, -4.1], "RPBE": [-12.6, -8.2, -5.2], "range": [3.1, 2.5, 2.2], "range_without_RPBE": [1.5, 1.3, 1.1]}}, "backward": {"rev-vdW-DF2_zero_point_change_to_the_top_eV": -0.03, "rev-vdW-DF2_prefactor_over_the_top_at_300_°C_per_s": "5.6e+12", "log10_rate_constant_per_s": {"rev-vdW-DF2": [0.0, 2.3, 3.9], "r²SCAN+rVV10": [-0.7, 1.7, 3.3], "optB88-vdW": [-0.3, 2.0, 3.6], "RPBE": [0.3, 2.5, 4.0], "range": [1.0, 0.8, 0.7], "range_without_RPBE": [0.7, 0.6, 0.6]}}}, "in_rev-vdW-DF2": {"apart": {"CCCCC*": "C to 1 Al and 2 Rh (×2); C to 1 Al", "C*": "C to 2 Al and 2 Rh", "CCCC*": "C to 1 Al and 2 Rh (×2); C to 1 Al and 1 Rh (×2)"}, "along_the_path": {"before": {"eV_against_the_top_on_the_structures_mesh": -1.9, "parting_C1–C2_Å": 1.31, "bonded": "C to 2 Al and 1 Rh; C to 1 Al (×2); C to 1 Al and 1 Rh; C to 1 Al and 2 Rh"}, "top": {"eV_against_the_top_on_the_structures_mesh": 0.0, "parting_C1–C2_Å": 2.13, "bonded": "C to 2 Al and 2 Rh; C to 1 Al and 2 Rh (×2); C to 1 Al and 1 Rh; C to 1 Al"}, "after": {"eV_against_the_top_on_the_structures_mesh": -0.27, "parting_C1–C2_Å": 2.75, "bonded": "C to 2 Al and 3 Rh; C to 1 Al and 2 Rh (×2); C to 1 Al and 1 Rh; C to 1 Al"}}, "at_the_top": {"bonds_to_the_slab_Å": {"C1–Al(s)": [1.91, 1.93], "C1–Rh(s)": [2.13, 2.21], "C2–Rh(s)": [2.07, 2.32], "C2–Al(s)": [2.16], "C3–Al(s)": [2.23], "C3–Rh(s)": [2.33], "C4–Al(s)": [2.26], "C5–Rh(s)": [2.12, 2.2], "C5–Al(s)": [2.12]}, "own_bonds_Å": {"C2–C3": 1.33, "C3–C4": 1.38, "C4–C5": 1.31}, "bader_charge_e": -3.02, "bader_charges_e": {"C1": -1.48, "C2": -0.33, "C3": -0.34, "C4": -0.44, "C5": -0.44}, "work_function_eV": {"clean": 5.05, "with_it": 5.1}, "d_band_centre_of_the_bonded_atoms_when_clean_eV": -1.61, "largest_move_of_a_slab_atom_Å": 0.43, "wavenumbers_cm-1": "330i 185 236 258 292 346 370 392 417 456 482 755 882 1519 1691", "structure_Å": "C1 0.00 0.00 0.52; C2 0.23 -1.96 1.31; C3 -0.90 -2.61 1.59; C4 -2.28 -2.64 1.65; C5 -3.52 -2.88 1.30; Al(s) 1.17 1.45 0.14; Al(s) -1.14 -1.36 -0.24; Rh(s) -1.62 1.20 -0.18; Rh(s) 1.68 -1.33 -0.02; Rh(s) 0.14 -3.79 -0.11; Al(s) -2.44 -3.94 -0.19; Rh(s) -3.58 -1.23 -0.16; Rh(s) -5.02 -3.59 -0.02"}}, "run_times": ["a search for a fragment's poses with the learned potential PET-MAD (69 atoms): 299 s on 16 vCPUs (AMD EPYC).", "a search for a step's saddles with the learned potential PET-MAD (69 atoms): 368 s on 16 vCPUs (Intel Xeon).", "rev-vdW-DF2 search for a saddle and its ends in our DFT code, with the learned potential PET-MAD choosing the steps, 2 runs (69 atoms): 625 to 629 s each on 16 vCPUs (Intel Xeon).", "rev-vdW-DF2 relaxation of a slab in our DFT code (64 atoms): 21 s on 16 vCPUs (AMD EPYC).", "rev-vdW-DF2 single point on a slab in our DFT code, with a search for lower electronic states, 3 runs (64 to 69 atoms): 12 to 434 s each on 16 vCPUs (AMD EPYC, Intel Xeon).", "r²SCAN+rVV10 single point on a slab in our DFT code, with a search for lower electronic states, 2 runs (64 to 69 atoms): 55 to 124 s each on 16 vCPUs (AMD EPYC, Intel Xeon).", "optB88-vdW single point on a slab in our DFT code, with a search for lower electronic states, 2 runs (64 to 69 atoms): 19 to 57 s each on 16 vCPUs (AMD EPYC).", "RPBE single point on a slab in our DFT code, with a search for lower electronic states, 2 runs (64 to 69 atoms): 16 to 41 s each on 16 vCPUs (AMD EPYC, Intel Xeon).", "searches for saddles and their ends with a learned potential, and not DFT (69 atoms): 4 s on one shared H100.", "rev-vdW-DF2 force constants of an adsorbate by finite differences in our DFT code (69 atoms): 295 s on 16 vCPUs (AMD EPYC)."]}